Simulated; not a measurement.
{"formula": "Mg6PdBi2", "space_group": "P-62m", "property": "relaxed structure and formation energy", "method": {"name": "r²SCAN", "program": "dft", "known_error": "On compounds other than oxides and halides in our tests, it missed measured formation enthalpies by 0.06 eV per atom and volumes by 1.6% on average. Its competing phases and elements may have used any of our builds. Put on one zero, their energies agreed within 0.13 meV per atom in nine of ten, but about one magnetic run in fifty ended in another state."}, "notes": ["A learned potential took the relaxation's first steps, and DFT finished it. No distortion of lower symmetry was looked for, except any that an order of spins or orbitals brings, so the crystal may be unstable against one.", "The values with spin–orbit coupling rest on a further run, with no atom moved. All the others leave it out.", "The hull is built from a list of measured and predicted phases of these elements, in the same method. Most of those were relaxed by a learned potential and then loosely by DFT, which in a few left the potential's cell as it was.", "In our tests the cohesive energies of 22 transition metals missed by 0.4 eV per atom on average, and a compound carries its elements' errors in proportion.", "Without spin–orbit coupling, which lowers free atoms of Tl, Pb, Bi and Po, the cohesive energy is too high.", "The states at the Fermi level are averaged over about 0.1 eV.", "A label such as Mg1 counts that element's sites, in the structure's order.", "The formation energy is relative to hcp Mg, fcc Pd (ferromagnetic in r²SCAN, unlike the real metal; the moments lower that metal by about 10 meV per Pd atom) and rhombohedral Bi.", "Our list of phases has no other structure of this formula, so none was compared."], "structure": {"cell": {"a": 7.677, "c": 4.06}, "sites": [["Mg", "3f", 0.3623, 0, 0], ["Mg", "3g", 0.7655, 0, 0.5], ["Pd", "1a", 0, 0, 0], ["Bi", "2d", "1/3", "2/3", 0.5]], "relaxed_in": "r²SCAN", "before_relaxation": {"source": "a calculated one from the Alexandria database", "space_group": "P-62m", "cell": {"a": 7.878, "c": 3.958}, "sites": [["Mg", "3f", 0.3563, 0, 0], ["Mg", "3g", 0.7656, 0, 0.5], ["Pd", "1a", 0, 0, 0], ["Bi", "2d", "1/3", "2/3", 0.5]]}}, "values": {"formation_energy_eV_per_atom": -0.335, "energy_above_hull_meV_per_atom": 32, "cohesive_energy_eV_per_atom": 2.44, "band_gap_eV": 0.0, "states_at_fermi_level_per_eV_per_atom": 0.44, "unenhanced_sommerfeld_coefficient_mJ_per_K2_per_mol_of_atoms": 1.04, "density_g_per_cm3": 5.37, "volume_Å3_per_atom": 23.03, "magnetic_order": "none", "formation_energy_with_spin_orbit_eV_per_atom": -0.325, "band_gap_with_spin_orbit_eV": 0.0, "states_at_fermi_level_with_spin_orbit_per_eV_per_atom": 0.48, "dimensions_of_bonding": 3, "is_polar": false, "nearest_neighbours_Å": {"Mg–Pd": 2.71, "Mg–Bi": 3.01}, "neighbours": {"Mg1": "1 Pd at 2.78 Å, 4 Mg at 3.18 Å and 4 Bi at 3.19 Å", "Mg2": "2 Pd at 2.71 Å (97° apart), 2 Bi at 3.01 Å and 6 Mg (2 at 3.12 and 4 at 3.18 Å)", "Pd": "9 Mg (6 at 2.71 and 3 at 2.78 Å) [tricapped trigonal prism]", "Bi": "9 Mg (3 at 3.01 and 6 at 3.19 Å)"}, "lowest_mixture_of_other_formulas": [{"formula": "Mg3Bi2", "space_group": "Ia-3", "share_of_atoms": 0.556, "formation_energy_eV_per_atom": -0.324, "structure_is_from": "the Materials Project"}, {"formula": "Mg5Pd2", "space_group": "P6_3/mmc", "share_of_atoms": 0.229, "formation_energy_eV_per_atom": -0.468, "structure_is_from": "the Materials Project"}, {"formula": "Mg26Pd7", "space_group": "Fm-3", "share_of_atoms": 0.216, "formation_energy_eV_per_atom": -0.366, "structure_is_by_analogy": true}], "energy_above_that_mixture_meV_per_atom": 32}, "notes_on_the_results": {"notes": ["The relaxed crystal is itself among the listed phases, one from Alexandria.", "No lower state came from starting with parallel or opposed spins."]}, "run_times": {"relaxation_and_ground_state": ["The learned potential PET-MAD, first guess at the structure, which DFT may not use (9 atoms): 12 s on 4 vCPUs (AMD EPYC).", "r²SCAN single point, 8 runs (9 atoms): from 8 s (225 k-points, light settings) to 21 s (588 k-points) on 4 vCPUs (AMD EPYC), summing to 1.8 min.", "r²SCAN single point, 3 runs (18 atoms, spin-polarised, light settings): from 13 s (5×5×5 k-mesh) to 28 s (162 k-points) on 16 vCPUs (AMD EPYC), summing to 55 s.", "r²SCAN relaxation (9 atoms, 225 k-points, 7 steps): 30 s on 4 vCPUs (AMD EPYC).", "r²SCAN single point with band energies (9 atoms, 250 k-points, bands at 120 k-points): 12 s on 16 vCPUs (AMD EPYC).", "r²SCAN single point with density of states (9 atoms, 112 k-points, 896-point k-mesh for the density of states): 19 s on 4 vCPUs (AMD EPYC).", "r²SCAN+SOC single point with density of states (9 atoms, 112 k-points, 896-point k-mesh for the density of states): 18 s on 16 vCPUs (AMD EPYC).", "Together these used 34 vCPU-minutes."]}}